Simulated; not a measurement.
{"formula": "BaMn4O8", "space_group": "I4/m", "property": "magnetocrystalline anisotropy and orbital moments", "method": {"name": "r²SCAN with spin–orbit coupling, by second variation with a local stand-in for r²SCAN's exchange–correlation kernel in the spins' response", "program": "dft", "known_error": "On 20 ferromagnetic metals in our tests, given their measured structures and orders, it had the measured easy direction for 15 and the anisotropy constant within a factor of two for 10, but another order can reverse its sign."}, "notes": ["These values belong to the calculated collinear order, which may well not be the real one, and another order would have others.", "The finest k-mesh has 2,400 points, with 88 empty bands and a smearing of 0.1 eV.", "An element's sites are numbered as they come in the structure.", "The remaining notes are on the crystal's structure and ground state.", "r²SCAN+U can choose the wrong magnetic order, or give one to a crystal that really has none."], "caution": "The crystal's structure or ground state is in some doubt; see the notes after the results.", "values": {"anisotropy_constant_MJ_per_m3": null}, "structure": {"cell": {"a": 9.622, "c": 3.11}, "sites": [["Ba", "2a", 0, 0, 0], ["Mn", "8h", 0.1516, 0.3361, 0], ["O", "8h", 0.0418, 0.6675, 0], ["O", "8h", 0.3055, 0.6507, 0]], "relaxed_in": "r²SCAN+U (U = 1.7 eV on Mn)", "starting_structure": "a calculated one from the Materials Project"}, "ground_state": {"method": "r²SCAN+U", "program": "dft", "energy_above_hull_meV_per_atom": 56, "magnetic_order": "ferromagnetic"}, "notes_on_the_results": {"notes": ["None of the figures below is given as a value, since it is an oxide or a halide that comes out as a metal, which is often false and then spoils the anisotropy.", "Spin–orbit coupling is added to the collinear state by second variation. In r²SCAN the spin moments within atomic spheres are Mn 2.98 μB. This calculation leaves out the U, so its moments and gap differ from the ground state's. The net spin moment gives μ₀M = 1.13 T.", "The easiest direction comes out as c. Spins along [1 −0.47 0] cost 0.116 meV per magnetic atom more, and along [0.47 1 0], the hardest, 0.116. The barrier between the first two is K = 0.52 MJ/m³.", "Orbital moments within atomic spheres, in second variation, with the spins along c and then along [1 −0.47 0], and positive where parallel to the atom's spin: Mn −0.014 and −0.013; O1 −0.002 and −0.001 μB.", "The remaining notes are on the crystal's structure and ground state.", "The crystal's relaxation began in space group C2/m with 13 atoms in the primitive cell, and ended within 0.03 Å of the higher symmetry of space group I4/m.", "Another structure of this formula, one from the Materials Project in space group P-1, lies 23 meV per atom below the crystal.", "The crystal comes out as a metal with its U, which suits insulators: a U favours moments, and an order of charges or orbitals that would open a gap can be missed."]}, "run_times": {"this_property": ["r²SCAN single point with force-theorem magnetic anisotropy, 2 runs (13 atoms, 300 k-points, spin-polarised): 36 s and 2.4 min (2,400-point k-mesh for the non-self-consistent bands) on 16 vCPUs (AMD EPYC).", "pymatgen, Ewald sums of magnetic dipoles: 1 s on 4 vCPUs (AMD EPYC).", "Together these used 49 vCPU-minutes."]}}